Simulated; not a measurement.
{"formula": "BaF2", "space_group": "Fm-3m", "property": "band gap", "method": {"name": "HSE06, without phonons or spin–orbit coupling, but for the values that name the coupling", "program": "dft", "known_error": "In our tests on 19 halides to which it gave over 6 eV, HSE06 was 2 eV narrower than the measured gap on average."}, "notes": ["HSE06's band edges were sought on its k-mesh, at points where the ground state's bands lie at or near their edges, and where its own levels pointed to a narrower gap. So a place that symmetry doesn't fix is usually taken from those bands, and is only rough.", "Coordinates of k are in the reciprocal axes of the conventional cell."], "structure": {"cell": {"a": 6.195}, "sites": [["Ba", "4a", 0, 0, 0], ["F", "8c", 0.25, 0.25, 0.25]], "relaxed_in": "r²SCAN", "starting_structure": "a measured one from the Crystallography Open Database"}, "values": {"band_gap_eV": 8.76, "gap_type": "indirect", "valence_top_at": "near k = (0.46, 0.46, 0)", "conduction_bottom_at": "Γ", "least_direct_gap_eV": 8.87, "least_direct_gap_at": "Γ", "band_gap_with_spin_orbit_eV": 8.75}, "measured": ["The measured band gap is 11 eV, at an unstated temperature, taken here to be of the form with space group Fm-3m (quoted by Foster et al., Physical Review B, 2009).", "Another published value of the band gap is 10.6 eV, at 298 K, by two-photon absorption, taken here to be of the form with space group Fm-3m (Tsujibayashi et al., Applied Physics Letters, 2002).", "The measured least direct gap is 11 eV, at an unstated temperature, from reflectance spectra (quoted by Cadelano and Cappellini, arXiv:1107.5962, 2011).", "A measured gap includes the effects of vibrations and of spin–orbit coupling, which usually narrow it, and an optical one is lower again by the exciton's binding. Where the gap is indirect, a value that isn't said to be direct or indirect may be the lowest direct gap.", "Measured: band gap 10.5 eV.", "Measured: band gap 10.6 eV.", "Measured: smallest direct gap 11.0 eV (fluorite, single crystal, Γ15-Γ1 interband transition, above exciton peak, reflection spectra).", "Measured: smallest direct gap 11.0 eV (far-UV reflectance)."], "ground_state": {"method": "r²SCAN", "program": "dft", "energy_above_hull_meV_per_atom": 0, "band_gap_eV": 7.41, "magnetic_order": "none"}, "notes_on_the_results": {"notes": ["The gap with spin–orbit coupling is HSE06's, less the 0.01 eV that the coupling takes from the gap in r²SCAN on this structure."]}, "run_times": {"this_property": ["HSE06 single point with band energies (3 atoms, 5×5×5 k-mesh, bands at 2 k-points): 9 s on 16 vCPUs (Intel Xeon).", "r²SCAN+SOC single point with band energies (3 atoms, 6×6×6 k-mesh, with a search for the band edges): 19 s on 4 vCPUs (Intel Xeon).", "Together these used 3.7 vCPU-minutes.", "Of these, the runs added for a study of the band edges with spin–orbit coupling used 76 vCPU-seconds."]}}